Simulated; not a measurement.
{"formula": "SrSiO3", "space_group": "C2/c", "property": "vacancy", "of": {"defect": "Si vacancy", "site": ["Si", "4e", 0, 0.8316, 0.25], "charge": 0}, "method": {"name": "r²SCAN supercell, relaxed in a fixed cell", "program": "dft", "known_error": "In 25 pure metals the vacancy's energy was 0.3 eV from the measured one on average and up to 1.1 eV off, and five vacancies other than O's in compounds with a gap were 0.2 to 1.1 eV too low; no alloy or metallic compound was checked, and of magnetic compounds only two oxides, whose O vacancies were 0.3 and 0.9 eV too high."}, "notes": ["Those differ slightly, which adds to the error of any difference between the runs, and can by itself fail a check.", "It is in a supercell of 90 atoms that repeats every 10.9 Å.", "In the compound the chemical potential of Si is at most its element's, and wherever it is lower, the vacancy costs less by as much.", "Only the neutral defect was calculated, though in a crystal with a gap a charged one may cost less.", "An element's sites are numbered in the order in which the structure lists them.", "The remaining notes are on the crystal's structure and ground state.", "The gap in r²SCAN is typically 20 to 30% too narrow, by our tests."], "caution": "Some of these results are doubtful; see the notes after them.", "structure": {"cell": {"a": 12.346, "b": 7.152, "c": 10.892, "beta": 111.61}, "sites": [["Sr", "4c", 0.25, 0.25, 0], ["Sr", "8f", 0.0869, 0.2404, 0.4991], ["Si", "4e", 0, 0.8316, 0.25], ["Si", "8f", 0.1239, 0.4579, 0.2463], ["O", "4e", 0, 0.3686, 0.25], ["O", "8f", 0.0472, 0.0654, 0.8892], ["O", "8f", 0.1067, 0.3105, 0.7482], ["O", "8f", 0.127, 0.4079, 0.105], ["O", "8f", 0.2224, 0.4059, 0.3846]], "relaxed_in": "r²SCAN", "starting_structure": "a measured one from the Crystallography Open Database"}, "values": {"formation_energy_with_its_atom_put_in_its_element_eV": 11.78, "the_same_with_no_atom_moved_eV": 15.57, "element_as": "Si (space group Fd-3m)", "change_of_net_moment_muB": 2.0}, "ground_state": {"method": "r²SCAN", "program": "dft", "energy_above_hull_meV_per_atom": 0, "magnetic_order": "none"}, "notes_on_the_results": {"notes": ["Of the sites that DFT relaxed, the cheapest is Si1.", "Relaxing moves the nearest atoms: 4 O by between 0.34 Å inwards and 0.20 Å outwards. That counts only the distance from the site, and the whole move is up to 2.04 Å. The distances that shorten by 0.4 Å or more, to under 3.6 Å, are 1 O–O from 2.82 to 1.20 Å, 2 O–Sr from 4.50 to 2.83 Å, 4 O–Sr from 4.64 to 3.34 Å and 2 O–O from 3.41 to 2.81 Å.", "The crystal's gap in r²SCAN is 5.33 eV, and the vacancy leaves 8.0 electrons in it, about 0.5 eV above the valence band, and 2.0 empty states in it, about 1.6 eV above the valence band. Further filled levels lie up to about 0.3 eV above the valence band.", "Many real oxides, nitrides and halides trap a hole on one or two anions beside a cation's vacancy, and a functional without exact exchange tends to spread it. So such a vacancy's empty levels may lie much deeper in the gap, and nothing here shows that it is a shallow acceptor.", "A learned potential (PET-OMat) gave DFT its first guesses. It also pushed the atoms around this vacancy to look for other minima, and the lowest that it reached in that way led DFT to the form that counts. Such a search can miss a still lower one. 12 further starting structures for DFT had a new bond or two between the vacancy's anions. Those gave no clearly lower form. Also relaxed: Si2 from a pushed guess, 0.04 eV higher (its largest move is O's 0.96 Å, its shortest new contact is O–O at 1.20 Å and its highest filled level lies about 0.7 eV above the valence band); Si2 from the undistorted crystal, 1.75 eV higher (its largest move is O's 1.30 Å, its shortest new contact is O–O at 1.38 Å and its highest filled level lies about 0.6 eV above the valence band); Si1 from a starting structure with bonded anions, 2.22 eV higher (its largest move is O's 0.79 Å, its shortest new contact is O–O at 1.45 Å and its highest filled level lies about 1.4 eV above the valence band); Si2 from a starting structure with bonded anions, 2.31 eV higher; Si2 from a starting structure with bonded anions, 2.45 eV higher; Si2 from a starting structure with bonded anions, 2.50 eV higher; Si1 from a starting structure with bonded anions, 2.54 eV higher; Si1 from the undistorted crystal, 2.62 eV higher; Si1 from a starting structure with bonded anions, 2.75 eV higher."]}, "run_times": {"this_property": ["The learned potential PET-OMat, relaxations of a supercell with a vacancy (89 atoms, 2 defect positions): 3.5 min on 16 vCPUs (AMD EPYC).", "r²SCAN relaxation in a fixed cell, 21 runs (5 k-points): from 45 s (89 atoms, 10 steps) to 4.3 min (89 atoms, spin-polarised, 12 steps) on 16 vCPUs (Intel Xeon), summing to 37 min.", "r²SCAN single point, 40 runs (89 atoms, spin-polarised): from 31 s (5 k-points) to 4.4 min (18 k-points) on 16 vCPUs (Intel Xeon), summing to 53 min.", "r²SCAN single point, 2 runs (30 atoms): 13 s (54 k-points) and 26 s (15 k-points) on 4 vCPUs (AMD EPYC).", "r²SCAN single point, 2 runs (89 atoms, 5 k-points, spin-polarised): 3.5 to 3.9 min each on 16 vCPUs (Intel Xeon).", "Together these used 27 vCPU-hours.", "Its runs, timed or not, include those on the perfect crystal, but not any shared ones behind its element's energy."]}}